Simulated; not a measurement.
{"formula": "CuH10C10P2O2I", "space_group": "C2", "property": "Seebeck coefficient against doping and temperature", "of": {"carriers": "holes"}, "method": {"name": "Boltzmann equation at a constant relaxation time, on r²SCAN's bands with spin–orbit coupling and without rVV10", "program": "The DFT code and BoltzTraP2 26.3.1", "known_error": "In our only tests with gaps over 1 eV in r²SCAN, on three oxides and TiCoSb, whose gaps reach 2.2 eV, it fell short of all 14 measured coefficients, typically by a third. Our checks add no k-points between the lines that a note describes, so a value can occasionally be off by several times what they show, above all where many bands cross near an edge, as in a supercell."}, "notes": ["Each mass is that of one parabolic band with as many holes and the same conductivity or Seebeck coefficient.", "While one sign of carrier conducts, the coefficient depends on how the relaxation time changes with energy, and not on its length. The second set of values has scattering in proportion to the density of states, which in doped crystals missed measurements by more, nearly always falling short, and sometimes had the wrong sign.", "The highest power factor is sought among the dopings of 10¹⁷ to 10²¹ per cm³ that give the coefficient the carriers' own sign, and leave the Fermi level within 0.5 eV of the gap.", "Doping only moves the Fermi level in the static crystal's bands, which is crude at 10²¹ per cm³. Phonon drag and polarons are left out, and whether the crystal can be so doped or so heated isn't calculated.", "The remaining notes are on the crystal's structure and ground state.", "r²SCAN binds monovalent Cu in halides too weakly against divalent Cu and the metal, by 0.3 to 0.5 eV for each Cu atom in our tests against measurement. So it makes the real CuCl, CuBr and CuI unstable, and halides with less Cu too stable.", "r²SCAN+rVV10 puts Cu's and Ag's filled d levels too high, so such a compound's gap is typically 0.6 to 1.1 eV too narrow, and can close."], "caution": "Some of these results are doubtful; see the notes after them.", "structure": {"cell": {"a": 21.268, "b": 7.343, "c": 4.028, "beta": 91.37}, "sites": [["Cu", "2a", 0, 0.0002, 0], ["H", "4c", 0.0609, 0.4568, 0.1776], ["H", "4c", 0.12, 0.8647, 0.6324], ["H", "4c", 0.1587, 0.6186, 0.0729], ["H", "4c", 0.2458, 0.1655, 0.604], ["H", "4c", 0.2475, 0.4727, 0.809], ["C", "4c", 0.0986, 0.3865, 0.0533], ["C", "4c", 0.1538, 0.0985, 0.7557], ["C", "4c", 0.1542, 0.4774, 0.9945], ["C", "4c", 0.2045, 0.2165, 0.7267], ["C", "4c", 0.2049, 0.3948, 0.8417], ["P", "4c", 0.0849, 0.1631, 0.9502], ["O", "4c", 0.1604, 0.9279, 0.6308], ["I", "2b", 0, 0.7652, 0.5]], "relaxed_in": "r²SCAN+rVV10", "starting_structure": "a measured one from the Crystallography Open Database"}, "values": {"net_doping_per_cm3": [1e+18, 1e+19, 1e+20, 1e+21], "seebeck_coefficient_microvolt_per_K": {"300 K": [627, 429, 229, 21], "600 K": [662, 463, 263, 46], "900 K": [681, 483, 283, 74]}, "seebeck_coefficient_with_scattering_by_density_of_states_microvolt_per_K": {"300 K": [636, 438, 242, 30], "600 K": [675, 477, 276, 48], "900 K": [686, 488, 287, 64]}, "seebeck_coefficient_by_axis_microvolt_per_K": {"best conducting": {"300 K": [630, 431, 231, 21], "600 K": [663, 465, 264, 47], "900 K": [682, 483, 283, 74]}, "second": {"300 K": [563, 364, 159, -81], "600 K": [592, 393, 189, -34], "900 K": [618, 420, 219, 32]}, "third": {"300 K": [544, 345, 142, 19], "600 K": [609, 411, 215, 173], "900 K": [730, 532, 345, 260]}}, "conductivity_over_relaxation_time_1e18_per_ohm_m_s": {"300 K": [0.018, 0.18, 1.7, 13], "600 K": [0.015, 0.15, 1.5, 11], "900 K": [0.013, 0.13, 1.3, 9.5]}, "conductivity_over_relaxation_time_by_axis_1e18_per_ohm_m_s": {"best conducting": {"300 K": [0.051, 0.51, 5.1, 39], "600 K": [0.045, 0.45, 4.4, 33], "900 K": [0.038, 0.38, 3.8, 28]}, "second": {"300 K": [0.0017, 0.017, 0.15, 0.17], "600 K": [0.00084, 0.0083, 0.075, 0.18], "900 K": [0.00052, 0.0052, 0.047, 0.18]}, "third": {"300 K": [6.1e-05, 0.0006, 0.0049, 0.0065], "600 K": [2.9e-05, 0.00029, 0.0025, 0.012], "900 K": [2.3e-05, 0.00023, 0.0022, 0.022]}}, "fermi_level_below_the_valence_band_top_eV": {"300 K": [-0.14, -0.08, -0.01, 0.13], "600 K": [-0.31, -0.19, -0.07, 0.13], "900 K": [-0.5, -0.32, -0.13, 0.11]}, "conductivity_mass_in_electron_masses": {"300 K": [1.6, 1.6, 1.6, 2.2], "600 K": [1.8, 1.8, 1.9, 2.5], "900 K": [2.2, 2.2, 2.2, 3.0]}, "seebeck_mass_in_electron_masses": {"300 K": [2.8, 2.8, 2.7, 0.7], "600 K": [1.8, 1.8, 1.8, 0.78], "900 K": [1.4, 1.4, 1.4, 0.85]}, "highest_power_factor_over_relaxation_time_1e10_W_per_m_K2_s": {"300 K": 9.8, "600 K": 12, "900 K": 12}, "doping_at_that_power_factor_per_cm3": {"300 K": 2e+20, "600 K": 2e+20, "900 K": 3e+20}, "seebeck_coefficient_at_that_power_factor_microvolt_per_K": {"300 K": 182, "600 K": 194, "900 K": 194}, "gap_of_these_bands_eV": 2.26}, "ground_state": {"method": "r²SCAN+rVV10", "program": "dft", "energy_above_hull_meV_per_atom": 258, "magnetic_order": "none"}, "notes_on_the_results": {"notes": ["The bands have a gap of 2.26 eV, against a gap of 2.30 eV without spin–orbit coupling.", "Within 0.3 eV of their top, the valence bands have maxima at the zone-boundary point k = (1, 0, 0) (one valley). Here k is in the reciprocal axes of the conventional cell. Valleys with a barrier of under 15 meV between them count as one. Where two bands cross, the interpolation can make the crossing look like a valley.", "The sums count the calculated bands' states within 1.2 eV of the band edges, with BoltzTraP2's limit on the Fermi function's argument (fd._FD_XMAX) set to 60. For the second set, our script finds the mean squared velocity at each energy in bins of 0.005 meV, on up to eight randomly shifted k-meshes.", "BoltzTraP2 interpolated the bands from 930 k-points that symmetry leaves distinct, and misses further points near the edges by about 1 meV. The crystal's lattice planes lie up to 10.6 Å apart, so each k-point near a band edge was put on a line of 16 across the zone, at right angles to those planes. As a check, the sums were repeated with lines of half as many, and with a Fourier series that is smoother from one line to the next, each time with other random shifts. That changes the given tables of Seebeck coefficients and conductivities by 2% or less, with a coefficient's size taken as at least 86 μV/K and at most 500.", "The values without an axis are for grains of all orientations side by side. In so low a symmetry the axes are the conductivity's principal ones, which are found anew at each doping and temperature. It can conduct under 5% as well along the second and along the third as it does at best, so the coefficient there is of little use."]}, "run_times": {"this_property": ["r²SCAN single point (26 atoms, 30 k-points): 16 s on 4 vCPUs (AMD EPYC).", "r²SCAN single point (26 atoms, 120 k-points): 18 s on 16 vCPUs (AMD EPYC).", "r²SCAN single point with band energies, 2 runs (26 atoms, 30 k-points): 10 s (bands at 21 k-points) and 14 s (bands at 67 k-points) on 16 vCPUs (AMD EPYC).", "r²SCAN+SOC single point with band energies, 3 runs (26 atoms, 30 k-points): from 30 s (bands at 39 k-points) to 92 s (bands at 148 k-points) on 16 vCPUs (AMD EPYC), summing to 2.9 min.", "r²SCAN+SOC single point with band energies, 3 runs (26 atoms, 30 k-points): from 5.1 min (bands at 237 k-points) to 9.8 min (bands at 238 k-points) on 16 vCPUs (Intel Xeon), summing to 23 min.", "BoltzTraP2, band interpolation and Boltzmann transport, 3 runs (26 atoms, 18 bands): from 14 s (470 irreducible k-points) to 24 s (930 irreducible k-points) on 4 vCPUs (Intel Xeon), summing to 60 s.", "BoltzTraP2, band interpolation and search for valleys (26 atoms, 18 bands, 224 irreducible k-points): 2 s on 4 vCPUs (Intel Xeon).", "Together these used 7.3 vCPU-hours."]}}